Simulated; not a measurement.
{"formula": "CrVF5", "space_group": "C2/c", "property": "effective masses", "method": {"name": "r²SCAN+U without spin–orbit coupling or phonons, as the bare bands' conductivity masses, averaged over each edge's carriers at 300 K", "program": "The DFT code and BoltzTraP2 26.3.1"}, "notes": ["A carrier's mass is the harmonic mean over directions.", "The distance to the next band is the least at one k-point, among the states within 0.1 eV of the edge.", "The moments are held in their order, which a real crystal may have lost at 300 K. Another order, even of nearly the same energy, can halve or double a heavy mass.", "Values are capped at 50 mₑ. A heavier mass is only rough, and the interpolation's noise can make it far too light.", "These masses can depend strongly on the U, and with the same U two codes differed by a quarter in one of our tests. Real carriers in such a crystal may hop as small polarons, which are left out.", "The remaining notes are on the crystal's structure and ground state.", "In our tests on five chlorides and bromides, the gap in r²SCAN with a U was up to 1.5 eV too narrow. We have tested no fluoride, whose gap may be several eV too narrow.", "r²SCAN+U can choose the wrong magnetic order, or give one to a crystal that really has none."], "caution": "Some of these results are doubtful; see the notes after them.", "structure": {"cell": {"a": 8.603, "b": 6.305, "c": 7.544, "beta": 116.8}, "sites": [["Cr", "4e", 0, 0.4599, 0.25], ["V", "4a", 0, 0, 0], ["F", "4e", 0, 0.1135, 0.25], ["F", "8f", 0.0255, 0.2925, 0.9555], ["F", "8f", 0.2466, 0.0388, 0.6367]], "relaxed_in": "r²SCAN+U (U = 1 eV on Cr and 1 eV on V)", "starting_structure": "a calculated one from the Alexandria database"}, "values": {"electron_mass_mₑ": "over 50", "electron_masses_by_direction_mₑ": {"normal to the bc plane": "over 50", "along b": "over 50", "along c": "over 50"}, "electron_density_of_states_mass_mₑ": 35, "effective_density_of_conduction_states_at_300_K_per_cm3": 5.1e+21, "distance_to_the_next_conduction_band_of_its_spin_eV": 0.0, "hole_mass_mₑ": 7.0, "hole_masses_by_direction_mₑ": {"along c": 2.7, "along b": 18, "normal to the bc plane": "over 50"}, "hole_density_of_states_mass_mₑ": 9.7, "effective_density_of_valence_states_at_300_K_per_cm3": 7.6e+20, "distance_to_the_next_valence_band_of_its_spin_eV": 0.09}, "ground_state": {"method": "r²SCAN+U", "program": "dft", "energy_above_hull_meV_per_atom": 68, "magnetic_order": "antiferromagnetic"}, "notes_on_the_results": {"notes": ["Electrons: 180 mₑ normal to the bc plane, 260 along b and 380 along c, with a harmonic mean of 250. Their density-of-states mass, with all bands and valleys, is 34.6 mₑ. At the edge's own wavevector, the next band of its spin lies 0.04 eV higher. Among the states within 0.1 eV of the edge, that vertical distance falls to zero.", "Holes: 2.71 mₑ along c, 17.7 along b and 6100 normal to the bc plane, with a harmonic mean of 7.04. Their density-of-states mass, with all bands and valleys, is 9.70 mₑ. At the edge's own wavevector, the next band of its spin lies 0.44 eV lower. Among the states within 0.1 eV of the edge, that vertical distance falls to about 0.09 eV.", "The gap of these bands, 0.65 eV, is well under HSE06's, 2.28, but HSE06 can overstate the gaps of such compounds, so either may be the nearer.", "The magnetic cell is twice as large as the crystal's primitive cell. That folds the bands, so the next band can be the same one, brought from another wavevector.", "The remaining notes are on the crystal's structure and ground state.", "Another structure of this formula, one built by analogy in space group C2/c too but with its atoms arranged differently, lies 12 meV per atom below the crystal."], "on_the_method": {"known_error": "We have no test on magnets or on bands as narrow as its electrons' and holes', whose masses depend strongly on the functional and the U, and whose real carriers often hop as small polarons."}}, "run_times": {"this_property": ["r²SCAN+U single point with band energies, 5 runs (28 atoms, 120 k-points, spin-polarised): from 27 s (bands at 48 k-points) to 81 s (bands at 320 k-points) on 16 vCPUs (AMD EPYC), summing to 5.1 min.", "BoltzTraP2, band interpolation and Boltzmann transport (28 atoms, 10 bands, 446 irreducible k-points): 7 s on 4 vCPUs (AMD EPYC).", "Together these used 82 vCPU-minutes."]}}